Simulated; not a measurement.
{"material": "amorphous Hf₇₉Ti₁₂Zr₉ oxide", "family": "amorphous high-κ oxides", "design": {"base": "Hf", "second": "Zr", "second_percent": 9, "third": "Ti", "third_percent": 12, "fourth": null, "fourth_percent": 0, "nitrogen": 0}, "nominal_atomic_percent": {"Hf": 26.33, "O": 66.67, "Ti": 4.0, "Zr": 3.0}, "method": "One cell of this glass, which learned potentials quenched from the melt and DFT then relaxed. One cell's values scatter about the glass's. Springs kept the hot anions from pairing. So fast a quench leaves more disorder than a real glass has, and the composition may really crystallise or unmix. VASP then calculated the cells in r²SCAN+rVV10 at one k-point, without spin. A cell counts as relaxed if no force is over 0.15 eV/Å. A learned potential proposes how the ions follow a strain or a field, and directions in which it slides are pinned. That can leave one cell's modulus a fifth too high. The moduli are Voigt's averages, an upper bound. Neighbours are counted within 1.32 times the cation's usual distance to its three nearest anions, and their means are over the cations. The mean bond length averages each kind of bond's median. The formation energy is from the elements' crystals and molecules, whose runs had their own cutoff and k-meshes, with no correction. The electrons' responses are plain r²SCAN's. The spectrum is of independent electrons on a finer mesh, with the empty bands raised by HSE06's shift. Tauc's line is fitted where α is 30,000 to 200,000 per cm, and no gap is given where it ends well below the cells' lowest transitions. The index is at 633 nm, from ε∞ in a finite field, with that spectrum's dispersion.", "check_against_measurements": {"summary": "Against measurements on dense films and bulk glasses of oxides and oxynitrides, this method's mean error, and its root-mean-square error in a change, were: density 1% low and 5% (45 cases); Young's modulus 18% low and 21% (29 cases); index 1% high and 3% (34 cases); dielectric constant κ 3% low and 37% (76 cases); Tauc gap 13% low and 23% (31 cases, and 1 with no value). Over amorphous materials of all sorts, they were 1% high and 2% for 50 bond lengths, and 1% high and 13% for 53 coordination numbers. No formation energy or thermal conductivity was compared.", "properties": {"density": {"bar": "met", "least_change_taken_as_resolved": "12%"}, "Young's modulus": {"bar": "missed, with an error in a change of 21% (23% among films), against a bar of 11% and 64% for predicting no change", "least_change_taken_as_resolved": "26%"}, "refractive index": {"bar": "missed, with an error in a change of 4.1% among films, against a bar of 3.5% and 19% for predicting no change", "least_change_taken_as_resolved": "7%"}, "dielectric constant κ": {"bar": "missed, with an error in a change of 37% (45% among films), against a bar of 15% and 90% for predicting no change", "least_change_taken_as_resolved": "57%"}, "Tauc gap": {"bar": "missed, with an error in a change of 23%, against a bar of 9% and 39% for predicting no change", "least_change_taken_as_resolved": "26%"}, "mean bond length": {"bar": "missed, with an error in a change of 2.7% among films, against a bar of 2% and 22% for predicting no change", "least_change_taken_as_resolved": "4%"}, "mean coordination number": {"bar": "missed, with an error in a change of 13% (15% among films), against a bar of 10% and 69% for predicting no change", "least_change_taken_as_resolved": "17%"}}}, "atoms_in_the_cell": {"Hf": 26, "O": 66, "Ti": 4, "Zr": 3}, "density_g_per_cm3": 8.544, "mean_coordination": 6.303, "mean_bond_length_angstrom": 2.086, "formation_energy_ev_per_atom": -3.673, "static_dielectric_constant": 20.893, "refractive_index": 2.135, "tauc_gap_ev": 4.37, "electronic_dielectric_constant": 4.415, "hse06_gap_between_levels_at_gamma_ev": 4.457, "failures": ["It gave no elastic constants. They came out unstable, which this method's noise can cause."], "structure_from_the_learned_potential": {"cubic_cell_side_angstrom": 10.702, "positions_angstrom": {"Hf": [[2.09, 3.887, 6.919], [10.505, 3.756, 1.329], [4.284, 8.677, 6.02], [0.886, 8.973, 4.42], [7.737, 8.453, 4.391], [1.374, 9.02, 9.538], [1.13, 0.42, 7.101], [5.39, 2.872, 8.492], [6.812, 7.825, 9.433], [5.027, 5.239, 0.558], [0.22, 5.245, 8.957], [4.871, 2.605, 5.175], [8.097, 6.027, 1.426], [6.932, 0.737, 3.559], [9.718, 7.906, 7.495], [10.213, 0.805, 10.59], [1.123, 6.624, 1.55], [5.454, 6.111, 3.673], [0.471, 5.787, 4.83], [3.268, 0.355, 3.251], [2.679, 2.989, 10.497], [2.603, 3.546, 3.162], [7.295, 0.17, 7.243], [4.351, 10.488, 8.809], [7.551, 5.607, 6.781], [9.089, 9.157, 1.55]], "O": [[0.831, 2.267, 0.47], [0.5, 9.288, 7.648], [1.417, 7.228, 3.467], [4.005, 6.726, 6.132], [4.312, 4.35, 3.942], [7.452, 9.671, 2.698], [2.836, 9.452, 4.905], [7.848, 7.903, 0.453], [6.036, 1.824, 6.731], [4.446, 6.77, 1.948], [0.533, 2.545, 3.131], [6.411, 2.718, 3.914], [3.445, 8.393, 8.127], [1.593, 3.411, 8.864], [5.565, 9.704, 7.266], [3.058, 0.243, 7.293], [1.108, 4.997, 0.173], [4.837, 6.925, 10.078], [9.792, 0.465, 1.93], [1.962, 4.48, 4.99], [8.791, 4.187, 2.251], [8.788, 2.396, 0.096], [0.949, 4.885, 2.655], [8.967, 6.132, 8.213], [6.409, 1.145, 1.634], [5.592, 9.287, 10.082], [9.072, 1.17, 7.491], [7.001, 5.668, 10.39], [0.845, 0.483, 9.132], [5.071, 0.62, 4.363], [5.676, 8.043, 4.645], [7.398, 6.95, 3.099], [6.635, 5.125, 5.052], [6.322, 5.004, 2.111], [0.154, 4.796, 6.823], [9.393, 5.015, 10.698], [0.758, 2.328, 6.555], [4.24, 4.415, 9.472], [8.287, 7.42, 6.045], [9.581, 3.579, 8.746], [8.764, 1.741, 4.032], [4.225, 9.693, 2.23], [8.106, 9.021, 8.238], [6.992, 4.128, 8.18], [6.409, 3.133, 10.394], [4.134, 3.585, 6.917], [3.918, 1.757, 9.493], [0.185, 0.038, 5.283], [0.277, 7.285, 9.113], [9.674, 8.866, 3.583], [7.513, 10.3, 5.325], [9.367, 5.378, 4.462], [0.27, 7.542, 5.831], [2.245, 7.712, 0.328], [3.008, 2.066, 4.588], [8.35, 10.57, 10.653], [3.069, 1.888, 1.958], [2.16, 5.666, 8.014], [1.323, 10.459, 3.032], [3.387, 4.265, 1.276], [0.019, 9.488, 0.225], [6.157, 6.664, 7.82], [3.06, 9.953, 10.261], [9.947, 7.14, 1.597], [8.448, 3.662, 6.151], [6.291, 0.927, 9.04]], "Ti": [[7.158, 1.293, 0.09], [10.497, 0.994, 3.554], [9.724, 2.859, 7.107], [7.972, 4.047, 9.786]], "Zr": [[8.112, 3.79, 4.113], [3.985, 6.41, 8.143], [4.131, 8.524, 0.713]]}}, "structure_relaxed_by_dft": {"cubic_cell_side_angstrom": 10.62, "positions_angstrom": {"Hf": [[2.117, 3.735, 6.728], [10.275, 3.537, 1.278], [4.327, 8.888, 6.042], [0.817, 8.81, 4.341], [7.681, 8.476, 4.366], [1.496, 8.933, 9.4], [1.481, 0.183, 6.77], [5.37, 2.949, 8.412], [6.708, 7.881, 9.345], [4.986, 5.264, 0.525], [0.316, 5.158, 8.778], [4.874, 2.692, 5.156], [8.011, 6.034, 1.437], [6.659, 0.645, 3.441], [9.69, 7.858, 7.49], [10.103, 0.781, 10.058], [1.038, 6.49, 1.436], [5.44, 6.099, 3.697], [0.267, 5.63, 4.709], [3.128, 0.446, 3.301], [2.581, 3.003, 10.416], [2.541, 3.624, 3.134], [7.304, 0.253, 7.249], [4.381, 10.492, 8.903], [7.527, 5.655, 6.655], [9.021, 9.176, 1.413]], "O": [[0.787, 2.147, 0.298], [0.668, 9.088, 7.445], [1.322, 7.115, 3.361], [4.001, 6.931, 6.083], [4.244, 4.396, 3.884], [7.341, 9.572, 2.606], [2.586, 9.555, 5.156], [7.699, 7.875, 0.483], [6.018, 1.858, 6.691], [4.462, 6.775, 2.013], [0.455, 2.448, 3.096], [6.272, 2.646, 3.752], [3.377, 8.436, 8.154], [1.65, 3.401, 8.698], [5.717, 9.546, 7.453], [3.452, 0.251, 7.135], [1.044, 4.793, 0.136], [4.751, 6.976, 10.013], [9.857, 0.455, 1.67], [1.922, 4.602, 4.921], [8.826, 4.311, 2.478], [8.702, 2.449, 0.203], [0.811, 4.805, 2.631], [9.017, 6.007, 8.059], [6.127, 1.122, 1.542], [5.566, 9.327, 10.177], [9.101, 1.041, 8.067], [6.934, 5.701, 10.25], [1.113, 0.392, 8.83], [4.904, 0.601, 4.497], [5.64, 8.116, 4.605], [7.417, 6.805, 3.267], [6.431, 4.802, 5.158], [6.275, 5.003, 2.081], [0.127, 4.47, 6.731], [9.257, 5.0, 0.111], [0.9, 2.083, 6.55], [4.23, 4.5, 9.346], [8.18, 7.522, 6.068], [9.576, 3.53, 8.77], [8.533, 1.56, 3.616], [4.184, 9.686, 2.417], [8.16, 8.964, 8.274], [7.065, 4.092, 7.999], [6.358, 3.227, 10.299], [4.16, 3.691, 6.853], [3.911, 1.837, 9.446], [0.099, 0.007, 5.178], [0.356, 7.182, 9.076], [9.57, 8.93, 3.49], [7.425, 10.317, 5.317], [8.982, 5.184, 5.018], [0.149, 7.344, 5.699], [2.231, 7.686, 0.411], [2.934, 2.191, 4.67], [8.191, 10.545, 10.565], [2.991, 1.947, 1.993], [2.134, 5.622, 7.753], [1.323, 10.251, 2.951], [3.306, 4.331, 1.249], [10.514, 9.439, 10.513], [6.122, 6.651, 7.753], [3.059, 9.945, 10.325], [9.843, 7.175, 1.56], [8.565, 2.764, 5.979], [6.256, 1.019, 8.987]], "Ti": [[7.069, 1.357, 0.116], [10.312, 0.857, 3.389], [9.824, 2.645, 7.169], [7.933, 4.099, 9.68]], "Zr": [[8.012, 3.56, 4.15], [3.946, 6.413, 8.034], [4.112, 8.534, 0.85]]}}, "run_times": ["melt and quench on the learned potential PET-MAD-S 1.6 (with VASP's single points, to correct its pressure), 6 runs (99 to 102 atoms): 3,464 to 5,267 s each on 4 vCPUs (AMD EPYC, Intel Xeon).", "r²SCAN+rVV10 relaxation in VASP, 6 runs (99 to 102 atoms): 339 to 4,002 s each on 16 vCPUs (AMD EPYC, Intel Xeon).", "r²SCAN response to a field in VASP, 4 runs (99 atoms): 981 to 1,958 s each on 16 vCPUs (AMD EPYC, Intel Xeon).", "r²SCAN+rVV10 force constants in VASP, 4 runs (99 atoms): 556 to 993 s each on 16 vCPUs (AMD EPYC, Intel Xeon).", "r²SCAN+rVV10 elastic constants in VASP, 5 runs (99 to 102 atoms): 980 to 2,134 s each on 16 vCPUs (AMD EPYC, Intel Xeon).", "HSE06 levels in VASP, 4 runs (99 atoms): 174 to 336 s each on 16 vCPUs (AMD EPYC).", "r²SCAN optical spectrum in VASP, 4 runs (99 atoms): 837 to 1,079 s each on 16 vCPUs (AMD EPYC).", "r²SCAN+rVV10 elastic constants in VASP, with no result: 1,467 s on 16 vCPUs (AMD EPYC)."]}